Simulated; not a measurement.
{"formula": "Sr2MgNi16", "space_group": "R3m", "property": "orbital make-up of the electronic states", "method": {"name": "r²SCAN, with Löwdin's projections of the states", "program": "our DFT code", "known_error": "In our tests on 61 crystals, our DFT code and VASP agreed within 0.05 eV on a centre and 1 point on a share nine times in ten, but another choice of orbitals often changes a share by 10 to 60% of itself, and typically moves a centre by 0.1 eV, or by 0.3 for an early metal's d and 0.7 for a metal's p."}, "notes": ["Our DFT code projects the states on free atoms' orbitals, made orthogonal by Löwdin's method, and our own script averages over energy, so counts and shares are approximate.", "A shell's centre is the mean energy of the middle 80% of its filled states, over all its element's atoms, and its marks are the means around their 10% and 90% points. Its count includes its share of the bonds, so a formally empty shell has one too.", "Energies are from the Fermi level, and states are counted down to −12 eV. A shell may have gaps between its marks, so its centre is a mean and needn't be a level. Weight in a distant band can pull a mark far out, and the centre too.", "Densities of states are of both spins, and are converged to about 5%, except beside narrow peaks and in dips. Those at the Fermi level are averaged over about 0.1 eV, so beside a steep edge they take in its tail.", "The rest of the states lies in shells that aren't named, such as most elements' outer s, or in no orbital, as between the atoms. Most metals' empty p shells aren't projected on, so their neighbours' counts and shares take in part of that weight.", "The empty d shell of Sr is projected on for the shares, and not for the counts.", "The d shell of Sr is wide enough to take in part of the neighbours' states, so its weight at the Fermi level can be too high.", "The remaining notes are on the crystal's structure and ground state.", "r²SCAN can give a metal moments that are too large, or that the real one lacks, and can choose the wrong order."], "values": {"filled_shells": {"Ni 3d": {"electrons_per_atom": 8.9, "centre_eV": -2.01, "lower_mark_eV": -3.7, "upper_mark_eV": -0.6}}, "states_at_the_fermi_level_per_eV_per_atom": 0.98, "mean_states_per_eV_per_atom_in_ranges_from_the_fermi_level": {"−1.5 to 0 eV": 1.97, "−0.3 to 0 eV": 1.04, "0 to 0.3 eV": 0.95, "0 to 1.5 eV": 0.57}, "shares_at_the_fermi_level_percent": {"Ni 3d": 89, "Sr 4d": 2, "the rest": 10}, "states_at_the_fermi_level_per_eV_per_atom_of_its_element": {"Sr 4d": 0.18, "Ni 3d": 1.03}}, "structure": {"cell": {"a": 8.435, "c": 12.096}, "sites": [["Sr", "3a", 0, 0, 0], ["Sr", "3a", 0, 0, 0.305], ["Mg", "3a", 0, 0, 0.559], ["Ni", "3a", 0, 0, 0.7557], ["Ni", "9b", 0.1621, 0.8379, 0.8323], ["Ni", "9b", 0.1688, 0.8312, 0.1448], ["Ni", "9b", 0.1699, 0.8301, 0.4884], ["Ni", "18c", 0.0446, 0.3783, 0.3224]], "relaxed_in": "r²SCAN", "starting_structure": "a calculated one from the Alexandria database"}, "ground_state": {"method": "r²SCAN", "program": "our DFT code", "energy_above_hull_meV_per_atom": 41, "magnetic_order": "ferromagnetic"}, "notes_on_the_results": {"notes": ["Within 1.5 eV of the Fermi level the density of states, per eV and atom and averaged over about 0.1 eV, is highest (2.87) at −1.15 eV. Within 1.5 eV of the Fermi level it is lowest (0.32) at +1.15 eV."]}, "run_times": {"this_property": ["Our DFT code, r²SCAN single point with density of states, 2 runs (19 atoms, 6×6×6 k-mesh, 11×11×11 k-mesh for the density of states, spin-polarised): 7.3 min each on 16 vCPUs (Intel Xeon).", "Of these, the runs added for the analysis of the shells (methods run: r²SCAN) used 1.9 vCPU-hours.", "Of these, the runs added for the analysis of the Fermi level (methods run: r²SCAN) used 2.0 vCPU-hours.", "A calculation may also rest on runs that weren't added for it."]}}